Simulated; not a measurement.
{"fragment": "MoF6", "formula": "MoF6", "covered_by": "Si*, 6 in the cell, or 5.4 a nm²", "face": "Mo(321)", "about": "Part of a network of reactions for the thermal atomic layer deposition of Mo on itself. The slab was cut from the crystal at rev-vdW-DF2's lattice (a = 3.149 Å), and is 8.2 Å thick, with its lowest 45% of atoms held. It has narrow (110) terraces, between close-packed steps. In rev-vdW-DF2's tests of this slab with Cl, CO and an adatom, a finer k-mesh than the energies' moved an energy of adsorption by up to 0.02 eV (0.9%), a wider cell (where the site was the same) by 0.010 eV (0.5%), and more held layers by 0.007 eV (0.4%), where the percentages are of those energies' mean size.", "method": "Plane-wave PAW DFT in our DFT code. rev-vdW-DF2 made the structures and vibrations, from starts that learned potentials proposed, and r²SCAN+rVV10, optB88-vdW and RPBE are single points on those structures. optB88-vdW is close kin to rev-vdW-DF2, so their agreement shows little. RPBE has no dispersion, so it binds large fragments too weakly, to the slab and to each other. A star marks what is adsorbed. Energies are electronic, with no zero-point energy unless they say so. PET-MAD ran with D3 dispersion. The slab is Mo66, with its lowest 30 atoms held, in a cell of 1.11 nm² by 27.5 Å, with a dipole correction. Its k-mesh is 2×2 shifted for structures and 3×3 for energies, which are extrapolated from a Gaussian smearing of 0.2 eV. Each energy had a search for lower electronic states. rev-vdW-DF2's also tested for a magnet, and the other methods have spin only where it found one. In a bond or a structure the slab's atoms are marked (s) and the layer's (l), and z is from the slab's highest atom under the layer alone. Atoms count as bonded within 1.22 times the sum of their covalent radii plus 0.1 Å, and hollows of different stacking aren't told apart. Wavenumbers are with the slab held still, so by the reduced mass the stretch of a bond to one of its atoms is too low, by up to about half where that atom is much the lighter. The layer is held still too, so the stretch of a heavy atom's bond to one of its light atoms can be several times too low. The layer serves as the surface. Its atoms stay near their places in the lowest arrangement found in which all touch the slab, and none of the slab's moves by over about 1.8 Å. Each energy is taken against that layer alone. Whatever the equation names is added to the whole layer. Whether such a layer would form, or last at a process's temperature, isn't tested here.", "the_layer_alone_in_rev-vdW-DF2": {"copies_by_their_bonds": {"Si to 6 Mo": 6}, "contacts_of_bonding_length_between_copies": {"Si–Si": 6}}, "known_errors": ["Against 9 binding energies of H, O and small molecules on Ru, Rh and Ir, derived from measurements, the mean absolute error was 0.33 eV (29% of the mean size) in rev-vdW-DF2, 0.49 (43%) in r²SCAN+rVV10, 0.33 (29%) in optB88-vdW and 0.29 (25%) in RPBE. In rev-vdW-DF2, all of them were too strong. RPBE's error is mostly that of NH₃ and two alkanes, which it binds too weakly or not at all. In rev-vdW-DF2, 7 differences between them of over 0.2 eV (0.61 on average) were 25% off, and 100% had the right sign. So rev-vdW-DF2 missed our pass mark (0.2 eV and 25%, with differences under 50% off and 85% right in sign). Trends between faces are barely tested. No measured case had a halogen, a precursor or a large ligand, or was on Mo or a compound.", "In all 26 whole reactions that were checked against tabulated enthalpies (of metal halides, carbonyls and RuO₄), all four methods put the way from the gaseous precursor to the film too far uphill, by a mean 1.6 to 1.9 eV a molecule (47% to 57% of the mean size). Their spread doesn't show this error, and how it's shared among the steps is unknown.", "That check is of clean faces. Among spectators only two values were checked, water's binding among O on Ru and CO's barrier to burning among O on Rh (with 0.44 of a layer, against the measured 0.5), and the mean absolute error was 0.18 eV (20% of the mean size) in rev-vdW-DF2, 0.33 (37%) in r²SCAN+rVV10, 0.18 (21%) in optB88-vdW and 0.27 (30%) in RPBE. These are too few for a pass.", "A lower arrangement may exist. A fragment that is no step's reactant has seldom had such a start.", "Of 161 random states and tops on covered faces, a search twice as long from another seed found one lower by over 0.1 eV for 29 (18%), by 1.12 eV at most, and only a higher one for 25. It found one for 1 of the 2 that had none.", "In 14 random cases with no spin in the narrower cells, VASP's r²SCAN+rVV10 gave the saddles' heights over their two ends within 0.008 eV of this program's on average (1.0% of their mean size), and 0.04 eV at worst."], "search": "The learned potential PET-MAD relaxed 112 starts, and then 96 changes to the lowest. The starts brought the free molecule down onto the layer, so a lower form may lie behind a barrier. Another learned potential relaxed the lowest again, with more starts. DFT relaxed 5 of the proposed structures.", "reaction": "MoF6(g) → MoF6*", "its_energy_eV": {"covered": {"rev-vdW-DF2": -2.01, "r²SCAN+rVV10": -2.67, "optB88-vdW": -2.24, "RPBE": -1.2, "range": "1.47 eV, 72% of their mean size (0.66 eV without RPBE)", "signs": "agree"}}, "in_rev-vdW-DF2": {"bonded": "F to 1 Si; F to 1 Mo (×2)", "bonds_to_the_slab_Å": {"F5–Si(l)": [1.76], "F6–Mo(s)": [2.17], "F7–Mo(s)": [2.12]}, "own_bonds_Å": {"Mo1–F2": 1.84, "Mo1–F3": 1.86, "Mo1–F4": 1.87, "Mo1–F5": 2.23, "Mo1–F6": 2.0, "Mo1–F7": 2.06}, "bader_charge_e": -1.43, "bader_charges_e": {"Mo1": 2.52, "F2": -0.56, "F3": -0.57, "F4": -0.57, "F5": -0.85, "F6": -0.69, "F7": -0.71}, "work_function_eV": {"the_layer_alone": 4.76, "with_it": 5.74}, "moment_of_the_cell_μB": 1.64, "structure_Å": "Mo1 0.00 0.00 3.59; F2 -0.57 1.63 4.25; F3 1.41 -0.50 4.71; F4 -1.16 -1.19 4.44; F5 1.46 1.28 2.50; F6 0.55 -1.34 2.21; F7 -1.42 0.29 2.13; Si(l) 1.81 1.20 0.78; Mo(s) 0.93 -1.23 0.08; Mo(s) -1.15 0.66 0.06"}, "notes": ["On the clean face it relaxed to MoF4* + 2 F*."], "run_times": ["a search for a fragment's layers with the learned potential PET-MAD (92 atoms): 1,812 s on 16 vCPUs (AMD EPYC).", "anneals by molecular dynamics, and relaxations with a learned potential, and not DFT (72 atoms): 118 s on one shared H100.", "relaxations with a learned potential, and not DFT, 2 runs (72 to 79 atoms): 1 to 33 s each on one shared H100.", "rev-vdW-DF2 relaxation of a slab in our DFT code, 7 runs (72 to 79 atoms): 75 to 648 s each on 16 vCPUs (AMD EPYC, Intel Xeon).", "rev-vdW-DF2 single point on a slab in our DFT code, with a search for lower electronic states, 5 runs (72 to 79 atoms): 68 to 2,378 s each on 16 vCPUs (AMD EPYC, Intel Xeon).", "a search for a fragment's poses with the learned potential PET-MAD (79 atoms): 1,010 s on 16 vCPUs (Intel Xeon).", "r²SCAN+rVV10 single point on a slab in our DFT code, with a search for lower electronic states, 2 runs (72 to 79 atoms): 173 to 2,408 s each on 16 vCPUs (AMD EPYC, Intel Xeon).", "optB88-vdW single point on a slab in our DFT code, with a search for lower electronic states, 2 runs (72 to 79 atoms): 57 to 582 s each on 16 vCPUs (AMD EPYC).", "RPBE single point on a slab in our DFT code, with a search for lower electronic states, 2 runs (72 to 79 atoms): 47 to 487 s each on 16 vCPUs (AMD EPYC).", "rev-vdW-DF2 force constants of an adsorbate by finite differences in our DFT code, 2 runs (79 atoms): 736 to 775 s each on 16 vCPUs (AMD EPYC, Intel Xeon)."]}